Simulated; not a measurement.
{"formula": "Ca2AgScSe4", "space_group": "P2/m", "property": "spin–orbit splittings at the band edges", "method": {"name": "r²SCAN with spin–orbit coupling", "program": "dft", "known_error": "In our tests on 11 semiconductors with no atom heavier than tellurium, r²SCAN's split-off energies were typically 5% under the measured ones (in Carrier and Wei, arXiv:cond-mat/0403409), while its gaps are usually too narrow, and its spin splittings have had only one test against measurement (Sakano et al., arXiv:1205.3005)."}, "notes": ["The bands, and so the gap, were made self-consistent with spin–orbit coupling, with no atom moved.", "The crystal has an inversion, which with time reversal keeps every level twofold, so no band's spins are split.", "Coordinates of k are in the reciprocal axes of the conventional cell.", "The remaining notes are on the crystal's structure and ground state.", "r²SCAN puts Cu's and Ag's filled d levels too high, so such a compound's gap is typically 0.6 to 1.1 eV too narrow, and can close."], "structure": {"cell": {"a": 6.965, "b": 4.08, "c": 7.133, "beta": 109.6}, "sites": [["Ag", "1a", 0, 0, 0], ["Ca", "1e", 0.5, 0.5, 0], ["Ca", "1g", 0.5, 0, 0.5], ["Sc", "1f", 0, 0.5, 0.5], ["Se", "2m", 0.2345, 0, 0.7326], ["Se", "2n", 0.2332, 0.5, 0.2587]], "relaxed_in": "r²SCAN", "starting_structure": "a calculated one from the Alexandria database"}, "values": {"r²SCAN_gap_without_the_coupling_eV": 0.7, "r²SCAN_gap_with_the_coupling_eV": 0.68, "valence_top_at": "zone-boundary point k = (0, 0, 0.5)", "conduction_bottom_at": "Γ", "valence_spin_splitting_meV": 0, "valence_spin_splitting_coefficient_α_eV_Å": 0, "conduction_spin_splitting_meV": 0, "conduction_spin_splitting_coefficient_α_eV_Å": 0}, "ground_state": {"method": "r²SCAN", "program": "dft", "energy_above_hull_meV_per_atom": 75, "magnetic_order": "none"}, "notes_on_the_results": {"notes": ["Without the coupling, neither edge is a threefold level that lies clear of the other bands, so no split-off energy is given."]}, "run_times": {"this_property": ["r²SCAN+SOC single point with band energies (8 atoms, 80 k-points, with a search for the band edges over many further k-points): 18 s on 16 vCPUs (AMD EPYC)."]}}